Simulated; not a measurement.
{"formula": "ZrMnGa2", "space_group": "P4/mmm", "property": "Bader charges", "method": {"name": "r²SCAN, with Bader's analysis of the density", "program": "our DFT code", "known_error": "In our tests on over 100 crystals, our DFT code's and VASP's mean charges of an element differed by 0.01 e in the median, and by about 0.3 e at most, in perchlorates, where our DFT code's match a calculation with all the electrons."}, "notes": ["A Bader charge is not an oxidation state: in a salt it's usually smaller, and in an alloy it also counts how the atoms share the space.", "Our own script averages the atoms' charges, and gives any maximum of the density on a bond between two like atoms of a non-metal or metalloid to those atoms.", "Electrons between the atoms, as in an electride, count as an atom's unless the density has a maximum there.", "The remaining notes are on the crystal's structure and ground state.", "r²SCAN can give a metal moments that are too large, or that the real one lacks, and can choose the wrong order."], "caution": "The crystal's structure or ground state is in some doubt; see the notes after the results.", "structure": {"cell": {"a": 4.134, "c": 3.949}, "sites": [["Zr", "1a", 0, 0, 0], ["Mn", "1c", 0.5, 0.5, 0], ["Ga", "2e", 0, 0.5, 0.5]], "relaxed_in": "r²SCAN", "starting_structure": "a calculated one from the Alexandria database"}, "values": {"mean_charges_e": {"Zr": 1.21, "Mn": 0.17, "Ga": -0.69}, "mean_basin_volumes_Å3": {"Zr": 15.0, "Mn": 14.9, "Ga": 18.8}}, "ground_state": {"method": "r²SCAN", "program": "our DFT code", "energy_above_hull_meV_per_atom": 55, "magnetic_order": "antiferromagnetic"}, "notes_on_the_results": {"notes": ["The remaining notes are on the crystal's structure and ground state.", "In its magnetic order, a distortion strains the crystal by up to 0.2%, which is averaged out in the structure that is given."]}, "run_times": {"this_property": ["Our DFT code, r²SCAN single point with Bader charges (8 atoms, 1,536 k-points, spin-polarised): 53 s on 16 vCPUs (AMD EPYC)."]}}